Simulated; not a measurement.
{"formula": "Fr2CaSnCl6", "space_group": "Fm-3m", "property": "refractive index and optical absorption", "method": {"name": "r²SCAN+rVV10 by independent particles, moved to HSE06's gap, without excitons, local fields, phonons or spin–orbit coupling", "program": "dft", "known_error": "In our tests on 54 crystals with direct gaps over 1.2 eV, it missed the refractive index measured below the gap by 3% on average, while Abbe numbers were about a quarter too high, and absorption near the edge was often only half the measured."}, "notes": ["The onsets rest on HSE06's gap, which is too narrow in such halides, and leave out excitons, which lower a real edge and so take back part of that error. In our tests on five, that gap lay from 1.5 eV under the measured edge of absorption to 0.3 above it.", "The remaining notes are on the crystal's structure and ground state.", "Nearly all the compounds of Fr from which the hull is built are copies of like elements' compounds, so a missing competing phase is likelier than usual.", "The gap of a halide in r²SCAN+rVV10 is typically 25 to 35% too narrow, by our tests.", "With spin–orbit coupling a gap in r²SCAN+rVV10 is usually too narrow, so it needn't be nearer the real one than the gap without."], "caution": "Some of these results are doubtful; see the notes after them.", "structure": {"cell": {"a": 10.956}, "sites": [["Fr", "8c", 0.25, 0.25, 0.25], ["Ca", "4a", 0, 0, 0], ["Sn", "4b", 0.5, 0.5, 0.5], ["Cl", "24e", 0.2455, 0, 0]], "relaxed_in": "r²SCAN+rVV10", "starting_structure": "a guess, made by putting other elements into another crystal's structure, with its cell estimated from like compounds, by learned potentials and a fit to DFT's volumes"}, "values": {"refractive_index_at_long_wavelengths": 1.81, "electronic_permittivity": 3.28, "refractive_index_at_589_nm": 1.86, "abbe_number": 25, "onset_of_direct_absorption_at_1_per_μm_eV": 4.48, "onset_above_band_gap_eV": 0.0, "onset_of_direct_absorption_at_10_per_μm_eV": 4.69, "direct_absorption_at_589_nm_per_μm": 0, "efficiency_of_an_ideal_solar_cell_0.5_μm_thick_by_direct_absorption_percent": 0.0}, "ground_state": {"method": "r²SCAN+rVV10", "program": "dft", "energy_above_hull_meV_per_atom": 21, "magnetic_order": "none"}, "notes_on_the_results": {"notes": ["Every transition is moved up by 0.57 eV, which makes the least direct gap 4.47 eV, as in HSE06. That is also its band gap.", "The transition across r²SCAN+rVV10's least direct gap, at L, is allowed: its Kane energy 2|p|²/m is 1.58 eV, as a mean over polarisations.", "Up to 11 eV, the mean ε₂, smoothed by 0.1 eV, has peaks of 4.4 at 5.1 eV, 3.3 at 6.5 eV, 4.9 at 7.6 eV and 3.5 at 9.7 eV.", "Spin–orbit coupling, which is left out, narrows the least direct gap by 0.09 eV, and may move the onsets by as much."]}, "run_times": {"this_property": ["HSE06 single point with band energies (10 atoms, 16 k-points, bands at 2 k-points): 18 s on 16 vCPUs (Intel Xeon).", "r²SCAN+rVV10 single point with independent-particle optics, 2 runs (10 atoms, 4×4×4 k-mesh): 31 s (1 k-point for the optics, 33 empty bands) and 4.4 min (62 empty bands, k·p interpolation between the k-points) on 4 vCPUs (Intel Xeon).", "Together these used 25 vCPU-minutes."]}}